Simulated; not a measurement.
{"formula": "SrAu3Sn2", "space_group": "C2/m", "property": "Mössbauer parameters", "of": {"nucleus": "119Sn"}, "method": {"name": "r²SCAN", "program": "dft", "known_error": "In our tests its isomer shifts missed 27 measured ones by 0.12 mm/s on average, and its splittings were typically a quarter off, and too large for tin(II)."}, "notes": ["The parameters are for atoms at rest. Velocities are for the γ ray of 23.87 keV. The splitting has the sign of eQVzz, for the excited level's tabulated quadrupole moment Q of −132 mb (Stone, IAEA, INDC(NDS)-0833, 2021). A site's number counts its element's sites in the structure's order.", "The isomer shift is against CaSnO₃ or SnO₂, from the density at the nucleus by a straight line that is fitted to the measured shifts of 27 sites. How well it ranks similar crystals hasn't been tested.", "Spin–orbit coupling is left out, which can move the gradients at and beside Au and Sn. In our tests it moved some heavy elements' by next to nothing, and Bi's in Bi₂Se₃ by over half.", "Where the asymmetry is near 1, the signs and Vzz's axis say little."], "caution": "The crystal's structure or ground state is in some doubt; see the notes after the results.", "structure": {"cell": {"a": 17.139, "b": 4.844, "c": 6.869, "beta": 103}, "sites": [["Sr", "4i", 0.1195, 0, 0.1648], ["Au", "4i", 0.0658, 0, 0.6747], ["Au", "4i", 0.3025, 0, 0.0715], ["Au", "4i", 0.3627, 0, 0.4932], ["Sn", "4i", 0.2297, 0, 0.6774], ["Sn", "4i", 0.4856, 0, 0.2239]], "relaxed_in": "r²SCAN", "starting_structure": "a calculated one from the Alexandria database"}, "values": {"sites": {"Sn1": {"isomer_shift_mm_per_s": 2.13, "quadrupole_splitting_mm_per_s": 1.06, "Vzz_1e21_V_per_m2": -12.2, "asymmetry": 0.58, "Vzz_axis": "at 38° to its shortest bond (to Au)"}, "Sn2": {"isomer_shift_mm_per_s": 2.12, "quadrupole_splitting_mm_per_s": -1.05, "Vzz_1e21_V_per_m2": 11.2, "asymmetry": 0.93, "Vzz_axis": "at 69° to its shortest bond (to Au)"}}, "mean_isomer_shift_mm_per_s": 2.12}, "ground_state": {"method": "r²SCAN", "program": "dft", "energy_above_hull_meV_per_atom": 36, "magnetic_order": "none"}, "notes_on_the_results": {"notes": ["By Löwdin's projections, Sn1's valence shell holds 1.54 s and 2.90 p electrons, of which the p orbital along the axis of Vzz holds 1.06 electrons, and the two across it 0.92 each on average; Sn2's valence shell holds 1.50 s and 2.91 p electrons, of which the p orbital along the axis of Vzz holds 0.84 electrons, and the two across it 1.03 each on average. These counts move charge from anions to cations, so they compare only between sites with like neighbours, and to about 0.03 electron. In our tests an imbalance of under 0.2 electron followed the gradient poorly. In a few test crystals an s electron was worth about +3.6 mm/s of shift, and a p electron −0.4.", "The remaining notes are on the crystal's structure and ground state.", "The crystal lies 36 meV per atom above another structure of this formula, one built by analogy with a form of BaAu₃Sn₂, in space group C2/m too but with its atoms arranged differently."]}, "run_times": {"this_property": ["r²SCAN single point with electric field gradients, 2 runs (12 atoms): 15 s (336 k-points) and 30 s (768 k-points) on 16 vCPUs (AMD EPYC).", "r²SCAN single point (12 atoms, 336 k-points): 27 s on 16 vCPUs (AMD EPYC).", "Together these used 19 vCPU-minutes."]}}